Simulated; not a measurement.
{"formula": "Sr3AlSn2", "space_group": "Pnma", "property": "electric field gradients and quadrupole couplings", "method": {"name": "r²SCAN", "program": "dft", "known_error": "In our tests on 74 crystals, none a known magnet or with a U, 83 quadrupole couplings lay typically 10% from the measured ones, but small ones can be far off, and in four salts with nearly degenerate d orbitals Fe's Mössbauer splittings were mostly 1.6 to 3 times too large."}, "notes": ["The gradients are for atoms at rest. Vzz is the tensor's principal value of largest size. A coupling is the size of eQVzz/h, for the isotope's tabulated quadrupole moment Q (Stone, IAEA, INDC(NDS)-0833, 2021). A site's number counts its element's sites in the structure's order.", "Spin–orbit coupling is left out, which can move the gradients at and beside Sn. In our tests it moved some heavy elements' by next to nothing, and Bi's in Bi₂Se₃ by over half.", "The gradients are those of the magnetic state, whose order, uneven filling of the orbitals or slight distortion can give a site a gradient or an asymmetry that the structure's symmetry forbids. Where it makes a site's atoms differ, the largest is given. An NQR line leaves out the hyperfine field of that order, which would split it."], "caution": "The crystal's structure or ground state is in some doubt; see the notes after the results.", "structure": {"cell": {"a": 13.07, "b": 4.701, "c": 13.483}, "sites": [["Sr", "4c", 0.0668, 0.25, 0.1167], ["Sr", "4c", 0.1987, 0.25, 0.8006], ["Sr", "4c", 0.3752, 0.25, 0.0554], ["Al", "4c", 0.1387, 0.25, 0.3589], ["Sn", "4c", 0.3044, 0.25, 0.4855], ["Sn", "4c", 0.4693, 0.25, 0.8167]], "relaxed_in": "r²SCAN", "starting_structure": "a calculated one from the Alexandria database"}, "values": {"sites": {"Sr1": {"Vzz_1e21_V_per_m2": -1.58, "asymmetry": 0.62, "isotope": "87Sr", "quadrupole_coupling_size_MHz": 11.7, "highest_NQR_line_MHz": 1.88}, "Sr2": {"Vzz_1e21_V_per_m2": 2.71, "asymmetry": 0.66, "isotope": "87Sr", "quadrupole_coupling_size_MHz": 20.0, "highest_NQR_line_MHz": 3.21}, "Sr3": {"Vzz_1e21_V_per_m2": 4.89, "asymmetry": 0.31, "isotope": "87Sr", "quadrupole_coupling_size_MHz": 36.1, "highest_NQR_line_MHz": 5.97}, "Al": {"Vzz_1e21_V_per_m2": 0.71, "asymmetry": 0.4, "Vzz_axis": "at 83° to its shortest bond (to Sn)", "isotope": "27Al", "quadrupole_coupling_size_MHz": 2.52, "highest_NQR_line_MHz": 0.735}, "Sn1": {"Vzz_1e21_V_per_m2": -14.2, "asymmetry": 0.56}, "Sn2": {"Vzz_1e21_V_per_m2": 10.8, "asymmetry": 0.41}}}, "ground_state": {"method": "r²SCAN", "program": "dft", "energy_above_hull_meV_per_atom": 51, "magnetic_order": "antiferromagnetic"}, "notes_on_the_results": {"notes": ["By Löwdin's projections, Al's p orbital along the axis of Vzz holds 0.81 electrons, and the two across it 0.71 each on average. These counts move charge from anions to cations, so they compare only between sites with like neighbours, and to about 0.03 electron. In our tests an imbalance of under 0.2 electron followed the gradient poorly.", "At Sr1, Sr2, Sr3, Sn1 and Sn2, a coarser mesh of k-points may change the gradient by up to a quarter, or by 0.04 × 10²¹ V/m² where it is small.", "The remaining notes are on the crystal's structure and ground state.", "Only some starts reach its moments, and DFT often gives such a metal moments that the real one lacks, so this one's may not be real."]}, "run_times": {"this_property": ["r²SCAN single point with electric field gradients, 2 runs (48 atoms, spin-polarised): 2.8 min (40 k-points) and 7.2 min (60 k-points) on 16 vCPUs (Intel Xeon).", "r²SCAN single point (48 atoms, 72 k-points, spin-polarised): 6.0 min on 16 vCPUs (AMD EPYC).", "Together these used 4.3 vCPU-hours."]}}